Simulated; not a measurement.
{"formula": "SrScOsO6", "space_group": "P312", "property": "effective masses", "method": {"name": "r²SCAN without spin–orbit coupling or phonons, as the bare bands' conductivity masses, averaged over each edge's carriers at 300 K", "program": "The DFT code and BoltzTraP2 26.3.1", "known_error": "Our tests don't cover masses that fail their checks, or that are from a gap under 0.1 eV."}, "notes": ["Carrier masses, by BoltzTraP2 on the DFT code's bands in r²SCAN without spin–orbit coupling, whose gap is 0.08 eV. They are averaged over the carriers in all of a band edge's valleys at 300 K, with one relaxation time, and over magnetic domains. Below, k is in the reciprocal axes of the conventional cell. The figures in these notes are only a guide, and aren't given as values.", "The remaining notes are on the crystal's structure and ground state.", "The magnetic orders were compared without spin–orbit coupling, which is strong on Os, and can change which is lowest.", "r²SCAN can choose the wrong magnetic order, or give one to a crystal that really has none."], "caution": "Some of these results are doubtful; see the notes after them.", "values": {"electron_mass_mₑ": null, "hole_mass_mₑ": null}, "structure": {"cell": {"a": 5.299, "c": 5.277}, "sites": [["Sr", "1a", 0, 0, 0], ["Sc", "1d", "1/3", "2/3", 0.5], ["Os", "1f", "2/3", "1/3", 0.5], ["O", "6l", 0.388, 0.029, 0.7028]], "relaxed_in": "r²SCAN", "starting_structure": "a calculated one from the Alexandria database"}, "ground_state": {"method": "r²SCAN", "program": "dft", "energy_above_hull_meV_per_atom": 47, "magnetic_order": "ferromagnetic", "kind_of_order_is_decided_in_this_method": false}, "notes_on_the_results": {"notes": ["Electrons, whose edge lies at a point near k = (0.34, 0, 0): 3.66 mₑ in the ab plane and 2.19 along c, with a harmonic mean of 2.99. Their density-of-states mass, that of one band with both spins which would hold as many carriers as all their valleys do, is 2.56 mₑ. At the edge's own wavevector, the next band of its spin lies 0.52 eV higher. Among the states within 0.1 eV of the edge, that vertical distance falls to about 0.29 eV. The other spin's edge lies about 0.25 eV higher.", "Holes, whose edge lies at a point near k = (0.34, −0.15, 0.33): 6.07 mₑ in the ab plane and 4.95 along c, with a harmonic mean of 5.64. Their density-of-states mass, that of one band with both spins which would hold as many carriers as all their valleys do, is 8.81 mₑ. At the edge's own wavevector, the next band of its spin lies 1.93 eV lower. Among the states within 0.1 eV of the edge, that vertical distance falls to about 1.72 eV. The other spin's edge lies about 1.58 eV lower.", "With a gap under 0.1 eV the masses are unsure, since a slight error in the levels could close it, or change a light mass greatly.", "The remaining notes are on the crystal's structure and ground state.", "The magnetic order is undecided, since the lowest states are too close to rank with confidence.", "A distortion to a lower symmetry strains the crystal by up to 0.9% and shifts atoms by up to 0.03 Å, which is averaged out in the structure that is given.", "Without a U, the gap in r²SCAN of a compound with moments on an open d shell can be several times too narrow."]}, "run_times": {"this_property": ["r²SCAN single point with band energies, 6 runs (9 atoms, 672 k-points, spin-polarised): from 28 s (bands at 1 k-point) to 57 s (bands at 275 k-points) on 16 vCPUs (Intel Xeon), summing to 4.0 min.", "BoltzTraP2, band interpolation and Boltzmann transport (9 atoms, 4 bands, 452 irreducible k-points): 7 s on 4 vCPUs (AMD EPYC).", "Together these used 64 vCPU-minutes."]}}